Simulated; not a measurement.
{"property": "core-level binding energies and their shifts (XPS)", "surface": "α-cristobalite SiO₂(101) with 4.9 single silanols per nm²", "species": "What this step leaves on the surface.", "step": "First ligand exchange, on α-cristobalite SiO₂(101) with 4.9 single silanols per nm²: Hf(MeCp)₂Me(OMe) binds at O–H and loses Me as CH₄", "equation": "O–H* + Hf(MeCp)₂Me(OMe) → O–Hf(MeCp)₂(OMe)* + CH₄", "notation": "A star marks what is bound to the surface. MeCp is methylcyclopentadienyl, Me is methyl and OMe is methoxo.", "molecules": ["Hf(MeCp)₂Me(OMe), methoxo(methyl)bis(methylcyclopentadienyl)hafnium", "CH₄, methane"], "structure_from": "r²SCAN+rVV10 in our DFT code relaxed it, after a search with a learned potential. In that functional the step's energy is -2.66 eV, where a negative one is downhill. That doesn't show that the step occurs, and the product may have lower forms.", "series": ["Core levels after a step on several surfaces: Hf(MeCp)₂Me(OMe) binds at X–H and loses Me as CH₄, changing the surface", "Core levels after a step on α-cristobalite SiO₂(101) with 4.9 single silanols per nm²: M(MeCp)₂Me(OMe) binds at O–H and loses Me as CH₄, changing the central atom M", "Core levels after a step on α-cristobalite SiO₂(101) with 4.9 single silanols per nm²: a precursor of Hf binds at O–H and loses Me as CH₄, changing the rest of the precursor", "Core levels after a step on α-cristobalite SiO₂(101) with 4.9 single silanols per nm²: Hf(MeCp)₂Me(OMe) binds at O–H and loses L as HL, changing which ligand L reacts"], "slab": "The slab was cut from the bulk crystal, with two sheets of tetrahedra. Its lowest layers are held at the bulk's places, and their cut bonds are capped with H. Its top was annealed with the learned potential PET-MAD-S 1.6, and r²SCAN+rVV10 then chose among several forms. Here its cell has 65 O, 32 Si, 32 H, Hf and 13 C in all, on 1.63 nm², which makes 0.61 of the added species per nm².", "definition": "A binding energy is the energy that takes one electron out of that atom's core shell, with the other electrons relaxed and the nuclei held, as in the main line of an X-ray photoelectron spectrum (XPS). It counts from the clean face's vacuum level, with the substrate's own lines held where they are on the clean face, as spectra are aligned in practice. A measured spectrum counts from the sample's Fermi level, and so lies several eV lower, so it's the distances between the lines here, the substrate's included, that compare with one. A shift is this line less the other, so that a positive one is a higher binding energy. Its initial-state part is the change in the depth of the shell's Kohn–Sham level without a hole, and its final-state part is the rest, which is negative where the hole is better screened. Satellites, multiplets and vibrations are left out.", "method": "Plane-wave PAW DFT in VASP 6.6.1, in r²SCAN, HSE06 and PBEsol, all on that one structure, with a cutoff of 450 eV, real-space projectors, Gaussian smearing of 0.05 eV, the Γ point, and the Coulomb kernel cut off across the vacuum. The PAW files are O, Si_GW, H, Hf_sv_GW and C. Each energy is the difference of two self-consistent total energies, with and without the hole (ΔSCF). The hole is spherical and has no spin, and the rest of the core is frozen. The runs have no spin. The electron leaves the slab. Our own classical correction turns the thin slab, with a hole in every cell, into a thick solid with one hole. It treats the hole as a charge in a layered dielectric (after Komsa and Pasquarello, Phys. Rev. Lett. 110, 095505, 2013), whose permittivity is the slab's own answer to a field in r²SCAN. With a hole the bands' fillings are held, with few or no empty bands, so VASP's warnings of too few bands and of their order are expected. The energy is minimised until a step gains under 3 meV, or for at most 16 steps (twice, if those still gain over 30), in PBEsol from the ground state's orbitals, and then in each other functional from the last one's. That aims at the state which grows out of the ground state, though where the hole pulls an empty level down, electrons can drift into it. Charges are Bader's, from critic2, and count the hole's own. They're only a rough guide to a shift, since a hole makes its atom's basin swell, and the border between two atoms of one element moves easily. So a species' gain of Bader electrons overstates what the hole draws from the slab, most of all where its atom is bonded to the surface. A bond here is a distance within about 0.4 Å of the sum of two covalent radii.", "scale": "The calculation gives only differences, so each functional is made to match one measured line of each element, which no shift depends on: Hf 4f7/2 at 14.2 eV from the Fermi level in hafnium (as given by the X-Ray Data Booklet), with HSE06 made to match r²SCAN on HfCl4 gas instead; O 1s at 539.9 eV in H2O gas (as given by Ozaki et al., 2016); C 1s at 290.84 eV in CH4 gas (as given by Wang and Chong, 2025); Si 2p3/2 at 107.1 eV in SiH4 gas (our estimate from the 107.3 eV that Ozaki et al., 2016 give for Si 2p, which we take for the doublet's centre). ", "known_errors": "Our lab check was on OH, water and small molecules on oxides, half of them on TiO₂. r²SCAN missed 14 measured shifts between two lines of one element in one sample by 0.30 eV on average, or 11% of their mean size (HSE06 by 0.31 eV and PBEsol by 0.29 eV), and by 1.1 at most, and had the right sign in 14 of the 14 of 0.2 eV or more. It missed 4 distances between lines of unlike elements by 0.34 eV on average, or 0.16% (HSE06 by 0.26 eV and PBEsol by 0.53 eV), and by 0.5 at most. That met our own marks. It had no case like this one, with such a species on this sort of substrate, so these values' errors may be larger. A transition metal's own line in a compound is less sure: r²SCAN missed 6 measured shifts of Ti, Cr, Fe and Co between gases by 0.45 eV on average, or 18% (HSE06 by 0.30 eV). The scale of Hf is set in a metallic crystal, and carries over to other materials less well. On such scales r²SCAN's binding energies of gases were off from measurements by -0.1 to +0.1 eV for Sn, -1.2 to -0.3 eV for Ti, -1.1 to -0.3 eV for Cr, +0.3 to +0.4 eV for Fe and +0.2 to +0.9 eV for Co (at most 0.3%), and no other element was tested. A distance between such a line and another element's has that error too, and shifts between like compounds should be surer. On the molecules by which we chose the PAW files, r²SCAN's shifts differed on average from those of all-electron PySCF, whose whole core relaxes, by 0.04 eV for Hf (2%; 3 molecules; 0.25 eV in the final-state part alone), 0.03 eV for O (2%; 8 molecules; 0.05 eV in the final-state part alone), 0.05 eV for C (1%; 10 molecules; 0.03 eV in the final-state part alone) and 0.18 eV for Si (7%; 6 molecules; 0.11 eV in the final-state part alone). In tests on a few insulators and semiconductors, a line moved by 0.03 eV on average and 0.16 at most with the holes twice as far apart, at the same coverage (21 holes, in PBEsol); by 0.03 eV on average and 0.10 at most with a thicker slab (9 holes, in PBEsol); by 0.01 eV on average and 0.08 at most with a finer k-mesh (15 holes, in PBEsol); by 0.03 eV on average and 0.13 at most with a cutoff of 600 eV and exact projectors (9 holes, in r²SCAN). Between our thin slabs of one compound, the distance of the substrate's own lines from each other varies by up to about 0.4 eV (0.7 in SrTiO₃). No shift of a surface species from a free molecule was checked against measurements, and such a one also has the error of the face's vacuum level. The lines are for this coverage, and include the field of the species in the other cells. In three PBEsol tests outside metals, a quarter of the coverage moved a line by 0.14 to 0.37 eV, or 14 to 27% of the species' change to the vacuum level. A line also depends on its structure: bonds 0.02 Å shorter moved one molecule's Hf 4f by 0.22 eV.", "substrate": {"about": "Its own lines are of a hole on one atom near the clean slab's middle, which is only 4 Å under its outermost atoms, moved by their initial-state shifts to the mean of that element's atoms there.", "binding_energy_eV": {"Si 2p3/2": {"r²SCAN": 108.64, "HSE06": 108.69, "PBEsol": 108.4}, "O 1s": {"r²SCAN": 537.97, "HSE06": 537.95, "PBEsol": 537.94}}, "electronic_permittivity_in_the_slab's_middle_in_r²SCAN": 2.2, "change_of_the_vacuum_level_from_the_clean_face's_in_r²SCAN_eV": -0.86}, "lines": [{"line": "Hf 4f7/2", "atom": "Hf1", "which_is": "Hf in C13H17HfO, bonded to O and 10 C, and to O of the surface", "atoms_like_it_with_itself": 1, "bond_lengths_ang": {"O": [2.04], "C": "2.49 to 2.60", "surface O": [1.99]}, "height_over_the_clean_face's_outermost_heavy_atom_ang": 2.0, "binding_energy_eV": {"r²SCAN": 21.87, "HSE06": 21.78, "PBEsol": 21.58}, "shifts": [{"from": "free Hf(MeCp)2Me(OMe)'s Hf bonded to O and 11 C", "eV": {"r²SCAN": 1.04, "HSE06": 1.09, "PBEsol": 0.97}, "initial-state_part_in_r²SCAN_eV": 1.57, "final-state_part_in_r²SCAN_eV": -0.53}], "in_r²SCAN": {"bader_charge_without_and_with_the_hole_e": [2.33, 2.28], "species'_gain_of_bader_electrons_with_the_hole": 0.19, "correction_for_the_hole's_images_already_included_eV": 2.28}}, {"line": "O 1s", "atom": "O2", "which_is": "O in C13H17HfO, bonded to C and Hf", "atoms_like_it_with_itself": 1, "bond_lengths_ang": {"C": [1.42], "Hf": [2.04]}, "hydrogen_bonds": ["accepted from O, 1.88 Å from the H", "accepted from O, 1.93 Å from the H"], "height_over_the_clean_face's_outermost_heavy_atom_ang": 1.6, "binding_energy_eV": {"r²SCAN": 537.1, "HSE06": 537.05, "PBEsol": 537.24}, "shifts": [{"from": "the substrate's own line", "eV": {"r²SCAN": -0.87, "HSE06": -0.91, "PBEsol": -0.71}, "initial-state_part_in_r²SCAN_eV": -0.15, "final-state_part_in_r²SCAN_eV": -0.72}, {"from": "free Hf(MeCp)2Me(OMe)'s O bonded to C and Hf", "eV": {"r²SCAN": 0.66, "HSE06": 0.7, "PBEsol": 0.62}, "initial-state_part_in_r²SCAN_eV": 1.27, "final-state_part_in_r²SCAN_eV": -0.61}], "in_r²SCAN": {"bader_charge_without_and_with_the_hole_e": [-1.23, -0.72], "species'_gain_of_bader_electrons_with_the_hole": 0.12, "correction_for_the_hole's_images_already_included_eV": 2.24}}, {"line": "C 1s", "atom": "C3", "which_is": "C in C13H17HfO, bonded to H, 2 C and Hf", "atoms_like_it_with_itself": 8, "bond_lengths_ang": {"H": [1.08], "C": [1.42, 1.42], "Hf": [2.53]}, "height_over_the_clean_face's_outermost_heavy_atom_ang": 3.5, "binding_energy_eV": {"r²SCAN": 290.11, "HSE06": 290.2, "PBEsol": 290.16}, "shifts": [{"from": "free Hf(MeCp)2Me(OMe)'s C bonded to H, 2 C and Hf (the mean of 8 such atoms, at 289.80 eV in r²SCAN, which lie from 289.61 to 289.94)", "eV": {"r²SCAN": 0.31, "HSE06": 0.32, "PBEsol": 0.27}, "initial-state_part_in_r²SCAN_eV": 0.85, "final-state_part_in_r²SCAN_eV": -0.54}], "in_r²SCAN": {"bader_charge_without_and_with_the_hole_e": [-0.31, -1.29], "species'_gain_of_bader_electrons_with_the_hole": 0.1, "range_of_the_like_atoms'_initial-state_shifts_from_this_one_eV": [-0.18, 0.16], "correction_for_the_hole's_images_already_included_eV": 2.31}}, {"line": "C 1s", "atom": "C4", "which_is": "C in C13H17HfO, bonded to 3 C and Hf", "atoms_like_it_with_itself": 2, "bond_lengths_ang": {"C": [1.41, 1.42, 1.49], "Hf": [2.55]}, "height_over_the_clean_face's_outermost_heavy_atom_ang": 2.6, "binding_energy_eV": {"r²SCAN": 290.26, "HSE06": 290.36, "PBEsol": 290.35}, "shifts": [{"from": "free Hf(MeCp)2Me(OMe)'s C bonded to 3 C and Hf", "eV": {"r²SCAN": 0.26, "HSE06": 0.27, "PBEsol": 0.23}, "initial-state_part_in_r²SCAN_eV": 0.8, "final-state_part_in_r²SCAN_eV": -0.54}], "in_r²SCAN": {"bader_charge_without_and_with_the_hole_e": [-0.08, -1.24], "species'_gain_of_bader_electrons_with_the_hole": 0.09, "range_of_the_like_atoms'_initial-state_shifts_from_this_one_eV": [0.0, 0.14], "correction_for_the_hole's_images_already_included_eV": 2.3}}, {"line": "C 1s", "atom": "C5", "which_is": "C in C13H17HfO, bonded to 3 H and O", "atoms_like_it_with_itself": 1, "bond_lengths_ang": {"H": [1.09, 1.09, 1.09], "O": [1.42]}, "height_over_the_clean_face's_outermost_heavy_atom_ang": 2.4, "binding_energy_eV": {"r²SCAN": 292.0, "HSE06": 292.01, "PBEsol": 291.93}, "shifts": [{"from": "free Hf(MeCp)2Me(OMe)'s C bonded to 3 H and O", "eV": {"r²SCAN": 0.27, "HSE06": 0.3, "PBEsol": 0.22}, "initial-state_part_in_r²SCAN_eV": 0.89, "final-state_part_in_r²SCAN_eV": -0.62}], "in_r²SCAN": {"bader_charge_without_and_with_the_hole_e": [0.51, -0.57], "species'_gain_of_bader_electrons_with_the_hole": 0.08, "correction_for_the_hole's_images_already_included_eV": 2.28}}, {"line": "C 1s", "atom": "C6", "which_is": "C in C13H17HfO, bonded to 3 H and C", "atoms_like_it_with_itself": 2, "bond_lengths_ang": {"H": [1.09, 1.09, 1.09], "C": [1.49]}, "height_over_the_clean_face's_outermost_heavy_atom_ang": 1.7, "binding_energy_eV": {"r²SCAN": 290.26, "HSE06": 290.28, "PBEsol": 290.21}, "shifts": [{"from": "free Hf(MeCp)2Me(OMe)'s C bonded to 3 H and C", "eV": {"r²SCAN": -0.24, "HSE06": -0.22, "PBEsol": -0.29}, "initial-state_part_in_r²SCAN_eV": 0.4, "final-state_part_in_r²SCAN_eV": -0.64}], "in_r²SCAN": {"bader_charge_without_and_with_the_hole_e": [-0.03, -1.13], "species'_gain_of_bader_electrons_with_the_hole": 0.06, "range_of_the_like_atoms'_initial-state_shifts_from_this_one_eV": [0.0, 0.25], "correction_for_the_hole's_images_already_included_eV": 2.24}}, {"line": "O 1s", "atom": "O7", "which_is": "surface O bonded to Si, and to Hf of the species", "atoms_like_it_with_itself": 1, "bond_lengths_ang": {"Si": [1.6], "species Hf": [1.99]}, "height_over_the_clean_face's_outermost_heavy_atom_ang": 0.2, "binding_energy_eV": {"r²SCAN": 536.42, "HSE06": 536.38, "PBEsol": 536.5}, "shifts": [{"from": "the substrate's own line", "eV": {"r²SCAN": -1.55, "HSE06": -1.57, "PBEsol": -1.44}, "initial-state_part_in_r²SCAN_eV": -0.79, "final-state_part_in_r²SCAN_eV": -0.76}], "in_r²SCAN": {"bader_charge_without_and_with_the_hole_e": [-1.46, -0.84], "correction_for_the_hole's_images_already_included_eV": 2.17}}], "agreement_of_the_functionals": {"shifts_whose_sign_they_agree_on": 8, "shifts_whose_sign_they_disagree_on": 0, "their_mean_span": "0.10 eV, or 15% of the shifts' mean size"}, "clean_face's_top_atoms'_binding_energies_in_r²SCAN_eV": ["O bonded to H and Si, 0.3 Å deep: 538.52", "O bonded to 2 Si, 1.3 Å deep: 538.13", "O bonded to 2 Si, 1.9 Å deep: 538.04", "O bonded to 2 Si, 2.9 Å deep: 537.98"], "structure": {"about": "In Å, with z along the outward normal. The atoms with lines are numbered, and the rest of the species and the slab's nearest atoms follow.", "cell_ang": [[12.857, 0.0, 0.0], [-2.052, 12.692, 0.0], [0.0, 0.0, 24.0]], "atoms": ["Hf1 0.00 0.00 0.00", "O2 -1.96 0.36 -0.40", "C3 0.50 1.98 1.49", "C4 -0.67 -2.41 0.54", "C5 -3.14 0.26 0.39", "C6 -1.63 -3.17 -0.30", "O7 0.45 -0.60 -1.84", "C -0.13 2.57 0.36", "C -1.37 3.40 0.39", "C 0.69 2.32 -0.76", "C 1.86 1.64 -0.32", "C 1.75 1.44 1.07", "H 0.13 2.01 2.50", "H -1.73 3.61 -0.61", "H -1.16 4.35 0.87", "H -2.17 2.92 0.95", "H 0.47 2.63 -1.77", "H 2.67 1.30 -0.95", "H 2.47 0.96 1.70", "C -0.95 -1.63 1.70", "C 0.74 -2.38 0.37", "C 1.31 -1.59 1.39", "C 0.26 -1.13 2.22", "H -1.93 -1.46 2.11", "H -2.64 -2.76 -0.24", "H -1.67 -4.21 0.02", "H -1.33 -3.16 -1.35", "H 1.26 -2.84 -0.46", "H 2.37 -1.40 1.52", "H 0.37 -0.51 3.10", "H -3.96 0.78 -0.11", "H -3.00 0.71 1.37", "H -3.44 -0.79 0.52", "Si 0.69 -0.07 -3.33", "H -2.57 -0.71 -1.82", "H -2.70 1.71 -1.57", "H 1.80 -4.37 -2.02", "O 0.87 -4.45 -2.26", "O -3.35 2.31 -1.98", "O 1.98 0.92 -3.34", "O -0.63 0.77 -3.77", "O -2.31 -3.16 -3.84", "O -3.28 -1.17 -2.30", "O 0.90 -1.25 -4.43", "O -1.76 4.00 -3.33", "O 0.75 4.16 -4.05", "H -5.65 1.97 -2.01", "Si -3.03 3.01 -3.41", "Si -3.19 -1.80 -3.78", "Si 2.29 4.57 -3.82", "O 2.50 5.26 -2.35", "Si 3.03 1.65 -4.30", "O 4.03 -4.06 -2.01", "O -0.95 -5.34 -4.00", "Si -2.42 -4.72 -4.26", "O 3.17 3.22 -3.94", "Si -0.72 4.77 -4.31"]}, "run_times": ["the ground state of a slab in VASP, in PBEsol and then r²SCAN and then HSE06, with its answer to a field (143 atoms): 1,615 s on 16 vCPUs (AMD EPYC).", "a core hole of a slab in VASP, in PBEsol and then r²SCAN and then HSE06, 7 runs (143 atoms): 989 to 1,577 s each on 16 vCPUs (AMD EPYC, Intel Xeon)."]}